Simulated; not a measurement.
{"formula": "Rb2MnTe2", "space_group": "Ibam", "property": "Bader charges", "method": {"name": "r²SCAN+rVV10, with Bader's analysis of the density", "program": "our DFT code", "known_error": "In our tests on over 100 crystals, our DFT code's and VASP's mean charges of an element differed by 0.01 e in the median, and by about 0.3 e at most, in perchlorates, where our DFT code's match a calculation with all the electrons."}, "notes": ["A Bader charge is not an oxidation state: in a salt it's usually smaller, and in an alloy it also counts how the atoms share the space.", "Our own script averages the atoms' charges, and gives any maximum of the density on a bond between two like atoms of a non-metal or metalloid to those atoms.", "The values leave out spin–orbit coupling.", "The remaining notes are on the crystal's structure and ground state.", "Without a U, the gap in r²SCAN+rVV10 of a compound with moments on an open d shell can be several times too narrow.", "With spin–orbit coupling a gap in r²SCAN+rVV10 is usually too narrow, so it needn't be nearer the real one than the gap without.", "r²SCAN+rVV10 can choose the wrong magnetic order, or give one to a crystal that really has none."], "structure": {"cell": {"a": 7.63, "b": 14.612, "c": 6.951}, "sites": [["Rb", "8j", 0.173, 0.3558, 0], ["Mn", "4a", 0, 0, 0.25], ["Te", "8j", 0.1921, 0.105, 0]], "relaxed_in": "r²SCAN+rVV10", "starting_structure": "a measured one from the Crystallography Open Database"}, "values": {"mean_charges_e": {"Rb": 0.78, "Mn": 0.89, "Te": -1.22}, "mean_basin_volumes_Å3": {"Rb": 31.3, "Mn": 15.9, "Te": 57.0}}, "ground_state": {"method": "r²SCAN+rVV10", "program": "our DFT code", "energy_above_hull_meV_per_atom": 0, "magnetic_order": "antiferromagnetic"}, "run_times": {"this_property": ["Our DFT code, r²SCAN+rVV10 single point with Bader charges (10 atoms, 120 k-points, spin-polarised): 33 s on 16 vCPUs (AMD EPYC)."]}}